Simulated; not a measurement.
{"formula": "SnBr2", "space_group": "P6_3/m", "property": "orbital make-up of the electronic states", "method": {"name": "r²SCAN+rVV10, with Löwdin's projections of the states", "program": "our DFT code", "known_error": "In our tests on 61 crystals, our DFT code and VASP agreed within 0.05 eV on a centre and 1 point on a share nine times in ten, but another choice of orbitals often changes a share by 10 to 60% of itself, and typically moves a centre by 0.1 eV, or by 0.3 for an early metal's d and 0.7 for a metal's p."}, "notes": ["Our DFT code projects the states on free atoms' orbitals, made orthogonal by Löwdin's method, and our own script averages over energy, so counts and shares are approximate.", "A shell's centre is the mean energy of the middle 80% of its filled states, over all its element's atoms, and its marks are the means around their 10% and 90% points. Its count includes its share of the bonds, so a formally empty shell has one too.", "Energies are from the valence-band top, and states are counted down to −17 eV. A shell may have gaps between its marks, so its centre is a mean and needn't be a level. Weight in a distant band can pull a mark far out, and the centre too.", "The shares of the highest filled and the lowest empty state are means over any states that are degenerate with them. Those within 0.3 eV can differ, since a flatter band nearby can outweigh that state.", "The rest of the states lies in shells that aren't named, such as most elements' outer s, or in no orbital, as between the atoms.", "These states are calculated without spin–orbit coupling, which would split Br 4p and Sn 5p.", "The remaining notes are on the crystal's structure and ground state.", "The gap of a halide in r²SCAN+rVV10 is typically 25 to 35% too narrow, by our tests."], "structure": {"cell": {"a": 12.351, "c": 4.326}, "sites": [["Sn", "6h", 0.1061, 0.4138, 0.25], ["Br", "6h", 0.2417, 0.2344, 0.25], ["Br", "6h", 0.5177, 0.1358, 0.25]], "relaxed_in": "r²SCAN+rVV10", "starting_structure": "a calculated one from the Materials Project"}, "values": {"filled_shells": {"Sn 5s": {"electrons_per_atom": 1.9, "centre_eV": -4.7, "lower_mark_eV": -6.9, "upper_mark_eV": -0.2}, "Sn 5p": {"electrons_per_atom": 1.5, "centre_eV": null, "lower_mark_eV": null, "upper_mark_eV": -1.1}, "Br 4p": {"electrons_per_atom": 5.3, "centre_eV": -1.98, "lower_mark_eV": -4.1, "upper_mark_eV": -0.5}}, "shares_within_0.3_eV_of_the_valence_band_top_percent": {"Br 4p": 68, "Sn 5s": 26, "Sn 5p": 5, "the rest": 1}, "shares_within_0.3_eV_of_the_conduction_band_bottom_percent": {"Sn 5p": 75, "Br 4p": 11, "Sn 5s": 2, "the rest": 12}, "shares_of_the_highest_filled_state_percent": {"Br 4p": 69, "Sn 5s": 26, "Sn 5p": 5, "the rest": 1}, "shares_of_the_lowest_empty_state_percent": {"Sn 5p": 77, "Br 4p": 7, "Sn 5s": 2, "the rest": 14}}, "ground_state": {"method": "r²SCAN+rVV10", "program": "our DFT code", "energy_above_hull_meV_per_atom": 0, "magnetic_order": "none"}, "notes_on_the_results": {"notes": ["Part of Sn 5p lies far down, among the s bands, which pull its lower mark down to −13.8 eV, and can pull its centre too, which comes out at −3.78 eV, so neither is given as a value."]}, "run_times": {"this_property": ["Our DFT code, r²SCAN+rVV10 single point with density of states (18 atoms, 54 k-points, 468-point k-mesh for the density of states): 34 s on 16 vCPUs (AMD EPYC)."]}}